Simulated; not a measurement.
{"formula": "Sc2BiSe", "space_group": "R3m", "property": "Bader charges", "method": {"name": "r²SCAN, with Bader's analysis of the density", "program": "our DFT code", "known_error": "In our tests on over 100 crystals, our DFT code's and VASP's mean charges of an element differed by 0.01 e in the median, and by about 0.3 e at most, in perchlorates, where our DFT code's match a calculation with all the electrons."}, "notes": ["Sites are numbered by element in the order of the structure's list, and are given only where an element's atoms differ by 0.05 e or more.", "A Bader charge is not an oxidation state: in a salt it's usually smaller, and in an alloy it also counts how the atoms share the space.", "Our own script averages the atoms' charges, and gives any maximum of the density on a bond between two like atoms of a non-metal or metalloid to those atoms.", "Electrons between the atoms, as in an electride, count as an atom's unless the density has a maximum there.", "The values leave out spin–orbit coupling."], "values": {"mean_charges_e": {"Sc": 1.53, "Bi": -1.47, "Se": -1.6}, "charges_of_unlike_sites_e": {"Sc1": 1.56, "Sc2": 1.51}, "mean_basin_volumes_Å3": {"Sc": 12.6, "Bi": 38.5, "Se": 31.2}}, "structure": {"cell": {"a": 3.962, "c": 20.939}, "sites": [["Sc", "3a", 0, 0, 0], ["Sc", "3a", 0, 0, 0.1839], ["Bi", "3a", 0, 0, 0.4247], ["Se", "3a", 0, 0, 0.5952]], "relaxed_in": "r²SCAN", "starting_structure": "a calculated one from the Alexandria database"}, "ground_state": {"method": "r²SCAN", "program": "our DFT code", "energy_above_hull_meV_per_atom": 104, "magnetic_order": "none"}, "run_times": {"this_property": ["Our DFT code, r²SCAN single point with Bader charges (4 atoms, 2,704 k-points): 24 s on 4 vCPUs (AMD EPYC)."]}}